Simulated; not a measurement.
{"formula": "Cu2RhS4", "space_group": "Imma", "property": "band gap", "method": {"name": "HSE06, without phonons or spin–orbit coupling", "program": "dft", "known_error": "In our tests HSE06 closed several narrow gaps, of up to 0.3 eV, and an optical one of 0.75 eV. A zero can also be false where the real crystal has a lower symmetry."}, "notes": ["The calculation keeps the crystal's symmetry, so it could miss a gap that needs orbitals or charges to order, or atoms to pair."], "structure": {"cell": {"a": 6.879, "b": 6.945, "c": 9.778}, "sites": [["Cu", "4c", 0.25, 0.25, 0.25], ["Cu", "4e", 0, 0.25, 0.6304], ["Rh", "4a", 0, 0, 0], ["S", "8h", 0, 0.0202, 0.2412], ["S", "8i", 0.2309, 0.25, 0.0041]], "relaxed_in": "r²SCAN", "starting_structure": "a calculated one from the Alexandria database"}, "values": {"band_gap_eV": 0.0}, "ground_state": {"method": "r²SCAN", "program": "dft", "energy_above_hull_meV_per_atom": 74, "band_gap_eV": 0.0, "magnetic_order": "none"}, "run_times": {"this_property": ["HSE06 single point with band energies (14 atoms, 4×4×4 k-mesh, bands at 5 k-points): 82 s on 16 vCPUs (Intel Xeon).", "HSE06 single point (14 atoms, 4×4×4 k-mesh): 38 s on 16 vCPUs (Intel Xeon).", "Together these used 32 vCPU-minutes."]}}